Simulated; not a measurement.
{"formula": "Ca2PdAl7", "space_group": "P-4m2", "property": "optical response and colour of a metal", "method": {"name": "r²SCAN", "program": "dft", "known_error": "In our tests on 21 metals, its reflectance near 633 nm missed the measured one by 4 percentage points in the median, but by 19 to 28 in copper, TiN and AuAl₂, and in an earlier test by 38 in VN."}, "notes": ["The spectrum is that of independent particles, without local fields or spin–orbit coupling. The free electrons' damping isn't calculated, but taken as 0.1 eV. The transitions between bands are smeared by 0.1 eV, and their lifetimes, which would smooth peaks and dips, are left out.", "A reflectance is a flat surface's at normal incidence, and the colour is that of its mirror reflection in daylight. They and ε are means over polarisations. The film is free-standing and has that mean ε, and the sunlight is AM1.5G. The sphere is far smaller than the wavelength, and a value for a range is a mean over photon energy.", "The lowest plasmon is taken as the first energy at which ε₁ rises through zero with an ε₂ under 2, or under 5 if that zero is sharp. The strongest peak of energy loss can lie far higher. Over 8 eV ε₁ often grazes zero, so the plasmon can be many eV wide, and another zero could have counted. Its energy hasn't been tested against measurement."], "values": {"unscreened_plasma_energy_of_free_electrons_eV": 4.33, "least_unscreened_plasma_energy_over_polarisations_eV": 2.32, "polarisation_of_plasmon_and_onset": "across c", "lowest_plasmon_eV": 13.59, "interband_onset_eV": null, "reflectance_percent": {"450 nm": 63, "550 nm": 61, "633 nm": 59, "650 nm": 59}, "permittivity_at_633_nm": {"ε1": -0.36, "ε2": 28}, "interband_ε2": {"0.5 eV": 32, "0.75 eV": 37, "1 eV": 35, "1.25 eV": 25, "1.5 eV": 29, "2 eV": 28, "3 eV": 14, "5 eV": 5.0}, "plasmonic_quality_−ε1/ε2_at_633_nm": 0.01, "colour_CIELAB": {"L*": 82, "a*": 0, "b*": -2, "C*": 2}, "sunlight_absorbed_by_an_opaque_piece_percent": 39, "daylight_through_a_10_nm_film_percent": 16, "width_of_hyperbolic_range_eV": 0.0, "absorption_of_a_small_sphere_in_water_um2_per_um3": {"400 to 700 nm": 12, "700 to 1350 nm": 4.9}, "mean_interband_ε2_from_800_to_2500_nm": 31}, "structure": {"cell": {"a": 4.203, "c": 11.418}, "sites": [["Ca", "2g", 0, 0.5, 0.2412], ["Pd", "1a", 0, 0, 0], ["Al", "1b", 0.5, 0.5, 0], ["Al", "1c", 0.5, 0.5, 0.5], ["Al", "1d", 0, 0, 0.5], ["Al", "2g", 0, 0.5, 0.643], ["Al", "2g", 0, 0.5, 0.8697]], "relaxed_in": "r²SCAN", "starting_structure": "a calculated one from the Alexandria database"}, "ground_state": {"method": "r²SCAN", "program": "dft", "energy_above_hull_meV_per_atom": 77, "magnetic_order": "none"}, "notes_on_the_results": {"notes": ["The free electrons' plasma energy is 4.33 eV (5.0 across c and 2.3 along c). The plasmon is given for light polarised across c, where the crystal conducts best. That polarisation's ε₁ first rises through zero at 1.39 eV, but with an ε₂ of 19 that is too damped to count as a plasmon. The lowest zero that is sharp, or has little loss, is the plasmon at 13.59 eV.", "Up to 8 eV, the mean ε₂ of the transitions between bands has a local peak of 37 at 0.8 eV. For light polarised across c, the ε₂ of the transitions between bands is already over 1 at 0.3 eV, the lowest energy that is looked at, so no onset is given. A clear window, in which it stays under 1 just above the plasmon, is looked for only where the plasmon lies under 5 eV.", "At 633 nm, by axis, ε is 0.52 + 29i across c and −2.1 + 28i along c.", "The absorption of a small sphere of it in water has no strong, clear peak between 0.5 and 5 eV, but rises to 95 μm² per μm³ by 5 eV. The sphere's plasmon needs ε₁ near −3.5 and a small ε₂.", "From 0.33 eV to 1.38 eV, ε₁ is negative for one polarisation and positive for another, and that is the widest of several such stretches. But to count as hyperbolic it has to be larger in size than ε₂ in both, and no such range is 0.05 eV wide. Within that stretch it comes nearest at 0.52 eV, where ε is −61 + 50i across c and 35 + 35i along c."]}, "run_times": {"this_property": ["r²SCAN single point with independent-particle optics (10 atoms, 300 k-points, 75-point k-mesh for the optics, 105 bands, k·p interpolation between the k-points): 90 s on 4 vCPUs (Intel Xeon)."]}}